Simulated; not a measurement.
{"material": "amorphous SiO₂/largely crystalline HfO₂ with an oxide layer of 75% Sm and 25% Rb", "family": "dipole layers between amorphous silica and largely crystalline hafnia", "design": {"dopant": "Rb", "codopant": "Sm", "share": 75}, "added_cations_1e14_per_cm2": {"Rb": 1.81, "Sm": 5.44}, "method": "Learned potentials made this structure. NEP89 quenched the two films, and PET-MAD relaxed them, and then, with every mass set to 25 u, melted the middle of the stack at 5000 K, held it at 3200 K for 4.5 ps, cooled it to 1400 K in 9 ps and then to 100 K, and relaxed it. r²SCAN in our DFT code at 500 eV (PAW, Γ point, dipole correction) then relaxed it for up to 12 steps, towards 0.12 eV/Å. Atoms tagged 0 stayed where the potentials put them, and those tagged 2 moved as one body. The undoped stacks' and crystalline oxides' values were calculated beforehand in our DFT code, with the same PAW files. A threshold shift is the vacuum step of a blank, which is the same stack with a layer of HfO₂, less this stack's. The learned potential is poor for open 4f shells, so it melted Y in place of Sm, and only the DFT relaxation tells the two apart. There Sm is trivalent, with its 4f electrons held in the core, so their levels are left out of the gap.", "check_against_measurements": "This method missed its check: for six elements, differences between mean shifts were 0.32 V off, where 0.25 was allowed and predicting no change gives 0.44. That supports a large change's direction, and not its size. The other quantities are unchecked. No measured shift was compared for Rb. No measured shift was compared for Sm.", "limits": "There is no silicon channel, gate metal or fixed charge, and the layer was put at the interface by hand. The potentials have no explicit long-range electrostatics. PET-MAD's energies favour large dipoles more than r²SCAN's do, so it probably exaggerates differences between layers. The slab's free faces can set its gap. The melt's height is fixed by an assumed volume for each oxide, which the added thickness mostly repeats.", "note": "This is one small glass. Its step scatters from glass to glass by 0.6 to 1.2 V, depending on the layer, so only the mean of many is a prediction. A state's shares are as our DFT code divides it among the atoms, and another division would give other shares.", "caution": "Some of these results are doubtful; see the notes after them.", "zero_of_the_shifts": "The blank only adds HfO₂ to HfO₂, which should shift nothing, yet its vacuum step lies 0.26 ± 0.05 V from that of the stack with no layer, for an unknown cause. So the zero of these shifts is unsure by about that much, and those from the blank were mostly more negative than the measured ones.", "threshold_shift_of_all_cells_V": {"mean": -0.799, "standard_error": 0.088, "cells": 126, "mean_from_the_stack_with_no_layer": -0.53}, "r2SCAN": {"vacuum_step_hafnia_less_silica_eV": -1.229, "slab_gap_eV": 3.951, "highest_filled_state_shares": {"O": 0.94, "Si": 0.0, "Hf": 0.01, "Sm": 0.05, "Rb": 0.0}, "lowest_empty_state_shares": {"O": 0.48, "Si": 0.0, "Hf": 0.5, "Sm": 0.02, "Rb": 0.0}, "threshold_shift_V": 0.139, "largest_force_left_eV_per_angstrom": 0.118, "dopants": {"Rb": {"effective_coordination_number": 5.11, "oxygen_bond_angstrom": 2.906, "share_of_its_oxygens_on_Si": 0.54, "share_of_its_oxygens_on_Hf": 0.31}, "Sm": {"effective_coordination_number": 5.35, "oxygen_bond_angstrom": 2.329, "share_of_its_oxygens_on_Si": 0.21, "share_of_its_oxygens_on_Hf": 0.79}}, "Si_O_Si_bridges": 45, "oxygens_on_one_Si": 6, "O_O_bonds": 0}, "structure_from_the_learned_potentials": {"cell_angstrom": [10.5, 10.5, 30.0], "elements": "O O O Si O O Si Si O O O O O O Si O O Si Si O O O Si O O Si Si Si Si O O O Si Si O O O O O O O O O Si O Si O O O O O O Si Si Si O Si O Si O Si O O Si O Si Si O O O O O O O Hf Hf O O O Hf O O O Hf O Hf Hf O O O O Hf O Hf O O Hf O Hf O Hf O O Hf O Hf O O O O O O Hf O O O O Hf Hf Hf O O O O O Hf O Hf O O O Hf Hf Hf O O Hf O Hf O O O O O Sm Rb Sm O Sm O Sm O O O Sm O O Rb O Sm O O", "tags": "010101000100110001111001111100000010100001110011001100111000000011110011212111122111122221111111211112222122122221112211222111121211211221221121111111111111111111", "positions_angstrom": [[1.491, 1.993, 9.035], [2.064, 4.37, 10.114], [9.067, 2.102, 5.529], [4.63, 9.126, 12.009], [9.126, 8.83, 7.686], [0.251, 7.956, 12.67], [10.117, 4.784, 8.41], [3.852, 3.66, 6.698], [1.049, 8.034, 7.753], [4.639, 8.349, 10.574], [8.272, 7.332, 5.686], [5.706, 0.946, 8.256], [7.282, 2.204, 10.015], [0.41, 10.116, 9.173], [5.2, 6.271, 7.312], [8.322, 10.027, 5.491], [3.523, 3.583, 8.258], [0.624, 0.992, 9.951], [2.16, 5.653, 11.07], [2.707, 1.603, 13.5], [8.425, 8.851, 12.009], [2.605, 4.09, 5.786], [10.39, 8.672, 8.689], [1.282, 0.833, 11.406], [8.845, 6.271, 11.814], [8.525, 2.202, 11.112], [7.5, 10.091, 11.604], [9.742, 4.954, 11.5], [1.323, 4.971, 6.16], [8.034, 4.657, 5.883], [4.728, 7.453, 6.306], [4.507, 6.543, 8.76], [7.152, 0.854, 9.007], [3.943, 8.838, 6.602], [2.352, 7.049, 10.146], [4.949, 4.838, 6.608], [9.849, 4.699, 9.935], [9.481, 3.463, 7.706], [6.614, 1.457, 5.81], [8.233, 0.871, 7.788], [0.058, 4.29, 5.42], [7.381, 10.097, 9.976], [0.74, 5.403, 11.942], [3.67, 7.762, 9.424], [1.112, 4.947, 7.788], [1.286, 8.006, 6.141], [9.729, 1.734, 10.192], [3.407, 2.267, 10.811], [4.82, 10.1, 6.176], [6.773, 6.34, 7.574], [8.88, 3.595, 11.929], [10.0, 7.874, 10.061], [9.26, 3.594, 6.089], [5.319, 1.043, 6.666], [2.675, 3.016, 9.533], [3.386, 5.555, 12.052], [2.782, 1.198, 11.966], [9.29, 6.03, 7.771], [9.034, 8.709, 6.062], [0.013, 8.662, 5.412], [8.076, 6.075, 6.69], [2.578, 8.879, 5.752], [1.52, 6.485, 5.663], [8.101, 0.973, 6.165], [6.062, 9.912, 12.255], [0.474, 7.983, 14.288], [9.54, 7.759, 11.622], [6.752, 5.405, 17.852], [3.565, 8.89, 8.181], [4.25, 2.17, 6.27], [4.455, 8.195, 13.266], [8.126, 1.008, 12.153], [6.916, 5.427, 23.881], [8.206, 1.759, 18.953], [4.204, 5.664, 23.981], [4.414, 9.529, 20.015], [8.679, 3.784, 17.312], [1.021, 0.042, 20.542], [5.498, 4.983, 14.378], [4.321, 1.761, 24.02], [8.228, 0.312, 24.023], [7.157, 8.033, 19.636], [2.954, 4.824, 15.617], [8.785, 7.642, 20.539], [7.898, 8.076, 17.098], [6.986, 7.354, 23.195], [1.422, 3.62, 22.412], [5.283, 7.377, 24.414], [0.002, 3.544, 24.0], [9.278, 9.736, 19.533], [5.832, 2.668, 17.78], [0.865, 9.192, 19.048], [0.33, 7.602, 20.394], [9.594, 9.187, 16.414], [8.421, 1.307, 21.67], [6.152, 0.088, 20.477], [9.579, 9.134, 23.816], [2.343, 6.416, 20.918], [3.914, 5.317, 20.214], [3.065, 2.212, 17.033], [9.822, 1.186, 20.2], [8.045, 8.112, 24.588], [8.331, 6.237, 22.05], [9.194, 5.164, 23.575], [5.711, 2.011, 22.588], [4.124, 2.452, 18.773], [2.735, 2.171, 22.939], [4.914, 5.451, 22.166], [0.199, 7.91, 17.581], [2.35, 5.077, 23.418], [2.999, 0.053, 24.18], [8.503, 9.068, 22.106], [6.406, 3.933, 22.433], [3.658, 0.781, 19.64], [3.339, 9.54, 21.836], [3.459, 4.452, 18.342], [10.278, 6.824, 24.061], [4.194, 8.991, 23.65], [7.266, 3.65, 18.893], [6.065, 7.349, 17.995], [4.652, 3.711, 24.495], [5.512, 0.072, 24.141], [8.039, 3.351, 23.479], [0.192, 2.392, 18.876], [4.758, 6.924, 19.513], [1.923, 3.88, 16.902], [7.541, 3.966, 20.827], [9.406, 1.856, 23.357], [1.997, 4.0, 20.513], [0.226, 0.406, 23.968], [9.19, 5.922, 19.385], [9.619, 1.996, 17.236], [6.848, 0.171, 22.515], [0.668, 5.559, 19.864], [0.55, 2.653, 15.987], [2.897, 7.404, 23.876], [1.708, 0.275, 22.447], [0.434, 0.009, 17.411], [1.314, 6.882, 22.669], [5.819, 8.825, 22.247], [0.337, 1.967, 21.87], [0.082, 5.194, 21.933], [0.856, 8.85, 22.784], [5.36, 9.292, 18.128], [5.127, 4.587, 16.326], [5.89, 4.644, 11.446], [1.969, 0.793, 15.419], [8.433, 0.368, 16.613], [2.843, 7.982, 16.743], [2.747, 8.739, 18.87], [3.801, 6.26, 13.992], [4.743, 6.885, 16.493], [5.082, 3.628, 20.213], [3.248, 9.768, 15.906], [9.189, 6.041, 17.159], [0.368, 9.567, 14.82], [0.785, 5.265, 17.879], [5.813, 9.987, 15.123], [9.702, 7.384, 15.157], [7.288, 10.219, 18.645], [1.862, 7.327, 14.757], [3.588, 10.319, 11.792]]}, "structure_after_r2SCAN": {"cell_angstrom": [10.5, 10.5, 30.0], "elements": "O O O Si O O Si Si O O O O O O Si O O Si Si O O O Si O O Si Si Si Si O O O Si Si O O O O O O O O O Si O Si O O O O O O Si Si Si O Si O Si O Si O O Si O Si Si O O O O O O O Hf Hf O O O Hf O O O Hf O Hf Hf O O O O Hf O Hf O O Hf O Hf O Hf O O Hf O Hf O O O O O O Hf O O O O Hf Hf Hf O O O O O Hf O Hf O O O Hf Hf Hf O O Hf O Hf O O O O O Sm Rb Sm O Sm O Sm O O O Sm O O Rb O Sm O O", "tags": "010101000100110001111001111100000010100001110011001100111000000011110011212111122111122221111111211112222122122221112211222111121211211221221121111111111111111111", "positions_angstrom": [[1.491, 1.993, 9.035], [2.02, 4.344, 10.105], [9.067, 2.102, 5.529], [4.629, 9.222, 11.96], [9.126, 8.83, 7.686], [0.243, 8.215, 12.676], [10.117, 4.784, 8.41], [3.852, 3.66, 6.698], [1.049, 8.034, 7.753], [4.651, 8.409, 10.551], [8.272, 7.332, 5.686], [5.706, 0.946, 8.256], [7.28, 2.21, 10.005], [0.429, 10.111, 9.205], [5.2, 6.271, 7.312], [8.322, 10.027, 5.491], [3.523, 3.583, 8.258], [0.62, 1.008, 9.956], [2.19, 5.638, 11.034], [2.917, 1.82, 13.401], [8.355, 8.882, 12.03], [2.605, 4.09, 5.786], [10.39, 8.672, 8.689], [1.264, 0.961, 11.433], [8.919, 6.344, 11.904], [8.544, 2.249, 11.082], [7.492, 10.15, 11.592], [9.766, 5.021, 11.51], [1.323, 4.971, 6.16], [8.034, 4.657, 5.883], [4.728, 7.453, 6.306], [4.507, 6.543, 8.76], [7.152, 0.854, 9.007], [3.943, 8.838, 6.602], [2.378, 7.049, 10.146], [4.949, 4.838, 6.608], [9.848, 4.781, 9.94], [9.481, 3.463, 7.706], [6.614, 1.457, 5.81], [8.233, 0.871, 7.788], [0.058, 4.29, 5.42], [7.415, 10.101, 9.964], [0.784, 5.455, 11.94], [3.692, 7.768, 9.424], [1.112, 4.947, 7.788], [1.286, 8.006, 6.141], [9.722, 1.754, 10.148], [3.455, 2.258, 10.735], [4.82, 10.1, 6.176], [6.773, 6.34, 7.574], [8.917, 3.634, 11.908], [9.983, 7.909, 10.08], [9.26, 3.594, 6.089], [5.319, 1.043, 6.666], [2.669, 3.017, 9.507], [3.437, 5.477, 11.986], [2.798, 1.261, 11.922], [9.29, 6.03, 7.771], [9.034, 8.709, 6.062], [0.013, 8.662, 5.412], [8.076, 6.075, 6.69], [2.578, 8.879, 5.752], [1.52, 6.485, 5.663], [8.101, 0.973, 6.165], [6.01, 10.104, 12.175], [0.494, 8.445, 14.284], [9.541, 7.849, 11.654], [7.023, 6.008, 17.972], [3.565, 8.89, 8.181], [4.25, 2.17, 6.27], [4.528, 8.32, 13.243], [8.146, 1.06, 12.136], [7.098, 6.066, 23.992], [8.525, 2.418, 19.036], [4.386, 6.303, 24.092], [4.53, 10.128, 20.102], [8.923, 4.368, 17.368], [1.207, 0.643, 20.635], [5.39, 5.116, 14.443], [4.503, 2.4, 24.131], [8.41, 0.952, 24.134], [7.33, 8.654, 19.751], [2.996, 5.502, 15.984], [8.962, 8.293, 20.646], [8.032, 8.762, 17.179], [7.168, 7.994, 23.305], [1.604, 4.259, 22.522], [5.465, 8.016, 24.525], [0.184, 4.183, 24.111], [9.471, 10.388, 19.62], [6.128, 3.207, 18.045], [1.04, 9.832, 19.086], [0.499, 8.259, 20.435], [9.73, 9.799, 16.416], [8.636, 1.91, 21.764], [6.242, 0.751, 20.565], [9.761, 9.774, 23.927], [2.518, 7.076, 21.042], [4.064, 5.897, 20.398], [3.418, 2.824, 17.154], [10.06, 1.832, 20.294], [8.227, 8.752, 24.698], [8.514, 6.876, 22.161], [9.377, 5.803, 23.685], [5.894, 2.65, 22.698], [4.399, 3.018, 19.013], [2.917, 2.81, 23.05], [5.097, 6.09, 22.277], [0.343, 8.548, 17.611], [2.532, 5.716, 23.529], [3.181, 0.692, 24.291], [8.686, 9.707, 22.216], [6.588, 4.572, 22.543], [3.728, 1.352, 19.732], [3.511, 10.164, 21.95], [3.682, 4.955, 18.561], [10.46, 7.463, 24.171], [4.376, 9.63, 23.761], [7.568, 4.288, 19.006], [6.235, 7.932, 18.13], [4.834, 4.35, 24.606], [5.694, 0.711, 24.251], [8.222, 3.99, 23.59], [0.513, 3.007, 18.892], [4.919, 7.443, 19.591], [2.068, 4.357, 17.221], [7.748, 4.574, 20.943], [9.588, 2.495, 23.468], [2.16, 4.664, 20.64], [0.409, 1.046, 24.079], [9.366, 6.532, 19.517], [9.843, 2.574, 17.277], [7.03, 0.81, 22.626], [0.833, 6.225, 20.004], [0.81, 3.233, 16.089], [3.08, 8.044, 23.987], [1.89, 0.914, 22.558], [0.596, 0.624, 17.409], [1.496, 7.521, 22.78], [6.001, 9.464, 22.358], [0.531, 2.613, 21.964], [0.256, 5.833, 22.054], [1.038, 9.49, 22.894], [5.477, 9.846, 18.248], [5.263, 5.06, 16.529], [5.533, 3.649, 12.18], [2.226, 1.235, 15.524], [8.636, 1.016, 16.597], [2.872, 8.128, 16.861], [2.88, 9.27, 18.969], [3.686, 6.411, 13.933], [5.02, 7.386, 16.592], [5.22, 4.194, 20.487], [3.32, 10.017, 16.003], [9.359, 6.652, 17.203], [0.486, 10.048, 14.762], [1.062, 5.958, 18.042], [5.906, 9.873, 15.132], [9.698, 7.972, 15.188], [7.429, 10.887, 18.672], [1.83, 7.706, 14.764], [3.482, 10.316, 11.762]]}, "notes_on_the_results": {"known_limit": "Where our DFT code holds a lanthanide's 4f shell in the core, it uses pslibrary's PAW files with an added f projector. That projector was set by agreement with VASP, so a repeat in VASP isn't wholly independent. "}, "run_times": ["melt and quench of 2 cells with the learned potential PET-MAD, 64 runs (162 atoms): 2,104 to 6,999 s each on 4 vCPUs (AMD EPYC, Intel Xeon).", "r²SCAN relaxation in our DFT code, 127 runs (162 atoms): 196 to 1,359 s each on 16 vCPUs (AMD EPYC, Intel Xeon).", "HSE06 single point in our DFT code, 4 runs (162 atoms): 490 to 1,117 s each on 16 vCPUs (AMD EPYC, Intel Xeon)."]}